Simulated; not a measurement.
{"formula": "NiPS3", "space_group": "C2/m", "property": "the band gap in LAK, TASK, mTASK or HLE17, semilocal stand-ins for a hybrid", "method": {"name": "a meta-GGA made for gaps, starting from the crystal as relaxed in r²SCAN+rVV10", "program": "VASP 6.6.1", "settings": {"functional": "TASK"}, "run_in": "TASK", "in_general": "Each meta-GGA is self-consistent on the ground state's structure and magnetic order, without spin–orbit coupling. Against measured gaps, our mean signed errors for s–p semiconductors and for insulators over 4.5 eV were: TASK +0.1 and −0.5 eV, mTASK +0.4 and +0.5, LAK −0.2 and −2.4, HLE17 −0.3 and −1.7, and r²SCAN −0.6 and −2.5. All were low for oxides with empty d shells, and TASK averaged −0.7 in oxides and fluorides. VASP gives the levels, and our own scripts find the band edges. Any check in GPAW calls Libxc through a wrapper of our own for LAK and HLE17, and makes some of its PAW files afresh."}, "values": {"band_gap_in_TASK_in_eV": 1.57, "excess_of_the_least_direct_gap_over_the_band_gap_in_TASK_in_eV": 0.05}, "structure": {"cell": {"a": 5.806, "b": 10.053, "c": 6.628, "beta": 106.88}, "sites": [["Ni", "4g", 0, 0.1666, 0], ["P", "4i", 0.4424, 0, 0.8295], ["S", "4i", 0.2384, 0, 0.241], ["S", "8j", 0.2516, 0.3287, 0.2403]], "relaxed_in": "r²SCAN+rVV10", "starting_structure": "a calculated one from the Materials Project"}, "notes_on_the_results": {"notes": ["Band gap in TASK, by VASP, on the structure and in the magnetic order that r²SCAN+rVV10 gave: 1.57 eV, indirect. The least direct gap is 1.62 eV. That is in the zone of the magnetic cell, which is twice as large as the crystal's primitive cell and folds its bands.", "Band gap in r²SCAN+rVV10 itself, by our DFT code in the ground state: 1.54 eV, indirect.", "Moments within atomic spheres in TASK: Ni 1.43 μB (r²SCAN+rVV10 has 1.39)."]}, "run_times": {"this_calculation": ["VASP, TASK ground state and band-edge search, including its r²SCAN start (20 atoms, 24 k-points, spin-polarised): 54 min on 16 vCPUs (AMD EPYC)."]}}